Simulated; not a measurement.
{"formula": "Mn11Ge8", "space_group": "Pnma", "property": "orbital make-up of the electronic states", "method": {"name": "r²SCAN, with Löwdin's projections of the states", "program": "our DFT code", "known_error": "In our tests on 61 crystals, our DFT code and VASP agreed within 0.05 eV on a centre and 1 point on a share nine times in ten, but another choice of orbitals often changes a share by 10 to 60% of itself, and typically moves a centre by 0.1 eV, or by 0.3 for an early metal's d and 0.7 for a metal's p."}, "notes": ["Our DFT code projects the states on free atoms' orbitals, made orthogonal by Löwdin's method, and our own script averages over energy, so counts and shares are approximate.", "A shell's centre is the mean energy of the middle 80% of its filled states, over all its element's atoms, and its marks are the means around their 10% and 90% points. Its count includes its share of the bonds, so a formally empty shell has one too.", "Energies are from the Fermi level, and states are counted down to −12 eV, or −17 for Ge 4s and Ge 4p. A shell may have gaps between its marks, so its centre is a mean and needn't be a level. Weight in a distant band can pull a mark far out, and the centre too.", "Densities of states are of both spins, and are converged to about 5%, except beside narrow peaks and in dips. Those at the Fermi level are averaged over about 0.1 eV, so beside a steep edge they take in its tail.", "The rest of the states lies in shells that aren't named, such as most elements' outer s, or in no orbital, as between the atoms. Most metals' empty p shells aren't projected on, so their neighbours' counts and shares take in part of that weight.", "The remaining notes are on the crystal's structure and ground state.", "r²SCAN can give a metal moments that are too large, or that the real one lacks, and can choose the wrong order.", "r²SCAN's large moments on Mn made several metals' volumes over 5% too large in our tests."], "structure": {"cell": {"a": 13.231, "b": 5.074, "c": 15.958}, "sites": [["Mn", "4c", 0.044, 0.25, 0.0974], ["Mn", "4c", 0.1312, 0.25, 0.5419], ["Mn", "4c", 0.1896, 0.25, 0.2483], ["Mn", "4c", 0.2506, 0.25, 0.9708], ["Mn", "4c", 0.3639, 0.25, 0.1532], ["Mn", "4c", 0.3748, 0.25, 0.4914], ["Mn", "4c", 0.4331, 0.25, 0.6975], ["Mn", "8d", 0.0595, 0.0016, 0.3793], ["Mn", "8d", 0.1342, 0.5036, 0.8263], ["Ge", "4c", 0.0057, 0.25, 0.2473], ["Ge", "4c", 0.0492, 0.25, 0.9382], ["Ge", "4c", 0.0833, 0.25, 0.6953], ["Ge", "4c", 0.2244, 0.25, 0.403], ["Ge", "4c", 0.2967, 0.25, 0.8075], ["Ge", "4c", 0.4436, 0.25, 0.0155], ["Ge", "8d", 0.2117, 0.5049, 0.1131]], "relaxed_in": "r²SCAN", "starting_structure": "a calculated one from the Materials Project"}, "values": {"filled_shells": {"Mn 3d": {"electrons_per_atom": 5.8, "centre_eV": -2.58, "lower_mark_eV": -4.6, "upper_mark_eV": -0.8}, "Ge 4s": {"electrons_per_atom": 1.5, "centre_eV": -9.47, "lower_mark_eV": -11.8, "upper_mark_eV": -4.2}, "Ge 4p": {"electrons_per_atom": 3.2, "centre_eV": -4.01, "lower_mark_eV": -7.6, "upper_mark_eV": -1.4}}, "states_at_the_fermi_level_per_eV_per_atom": 0.45, "mean_states_per_eV_per_atom_in_ranges_from_the_fermi_level": {"−1.5 to 0 eV": 0.66, "−0.3 to 0 eV": 0.51, "0 to 0.3 eV": 0.44, "0 to 1.5 eV": 0.59}, "shares_at_the_fermi_level_percent": {"Mn 3d": 71, "Ge 4p": 15, "Ge 4s": 6, "the rest": 8}, "states_at_the_fermi_level_per_eV_per_atom_of_its_element": {"Mn 3d": 0.55, "Ge 4s": 0.064, "Ge 4p": 0.16}}, "ground_state": {"method": "r²SCAN", "program": "our DFT code", "energy_above_hull_meV_per_atom": 27, "magnetic_order": "ferromagnetic"}, "notes_on_the_results": {"notes": ["Within 1.5 eV of the Fermi level the density of states, per eV and atom and averaged over about 0.1 eV, is highest (1.07) at the lower end of that range. Within 1.5 eV of the Fermi level it is lowest (0.42) at +0.10 eV."]}, "run_times": {"this_property": ["Our DFT code, r²SCAN single point with density of states (76 atoms, 63 k-points, 325-point k-mesh for the density of states, spin-polarised): 42 min on 16 vCPUs (AMD EPYC)."]}}